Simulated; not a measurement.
{"formula": "TlBH4", "space_group": "Imm2", "property": "relaxed structure and formation energy", "method": {"name": "r²SCAN", "program": "our DFT code", "known_error": "On compounds other than oxides and halides in our tests, it missed measured formation enthalpies by 0.06 eV per atom and volumes by 1.6% on average. Its competing phases and elements may have used any of our builds. Put on one zero, their energies agreed within 0.13 meV per atom in nine of ten, but about one magnetic run in fifty ended in another state."}, "notes": ["A learned potential took the relaxation's first steps, and DFT finished it. No distortion of lower symmetry was looked for, except any that an order of spins or orbitals brings, so the crystal may be unstable against one.", "The values with spin–orbit coupling rest on a further run, with no atom moved. All the others leave it out. In our tests on six compounds, our DFT code and VASP differed by 0.01 eV per atom on average in the coupling's effect on the formation energy.", "The hull is built from a list of measured and predicted phases of these elements, in the same method. Most of those were relaxed by a learned potential and then loosely by DFT, which in a few left the potential's cell as it was.", "Without spin–orbit coupling, which lowers free atoms of Tl, Pb, Bi and Po, the cohesive energy is too high.", "The formation energy leaves out zero-point energy, which matters with so much hydrogen.", "A label such as H1 counts that element's sites, in the structure's order.", "The formation energy is relative to hcp Tl, α-rhombohedral B and H₂ molecules.", "Our list of phases has no other structure of this formula, so none was compared.", "The gap in r²SCAN is typically 20 to 30% too narrow, by our tests.", "With spin–orbit coupling a gap in r²SCAN is usually too narrow, so it needn't be nearer the real one than the gap without."], "structure": {"cell": {"a": 5.146, "b": 6.525, "c": 4.635}, "sites": [["Tl", "2a", 0, 0, 0], ["B", "2b", 0, 0.5, 0.1367], ["H", "4c", 0.3052, 0, 0.484], ["H", "4d", 0, 0.3486, 0.2946]], "relaxed_in": "r²SCAN", "before_relaxation": {"source": "a calculated one from the Alexandria database", "space_group": "Imm2", "cell": {"a": 5.005, "b": 6.698, "c": 4.785}, "sites": [["Tl", "2a", 0, 0, 0], ["B", "2b", 0, 0.5, 0.1164], ["H", "4c", 0.2984, 0, 0.4684], ["H", "4d", 0, 0.3511, 0.2691]]}}, "values": {"formation_energy_eV_per_atom": -0.075, "energy_above_hull_meV_per_atom": 11, "cohesive_energy_eV_per_atom": 3.01, "band_gap_eV": 4.05, "gap_is_direct": false, "least_direct_gap_eV": 4.29, "density_g_per_cm3": 4.68, "volume_Å3_per_atom": 12.97, "magnetic_order": "none", "formation_energy_with_spin_orbit_eV_per_atom": -0.045, "band_gap_with_spin_orbit_eV": 3.44, "least_direct_gap_with_spin_orbit_eV": 3.88, "dimensions_of_bonding": 3, "is_polar": true, "nearest_neighbours_Å": {"B–H": 1.23, "Tl–H": 2.65}, "neighbours": {"Tl": "10 H at 2.65 to 2.92 Å", "B": "4 H at 1.23 Å", "H1": "1 B at 1.23 Å and 2 Tl at 2.74 and 2.86 Å", "H2": "1 B at 1.23 Å and 3 Tl (1 at 2.65 and 2 at 2.92 Å)"}, "shortest_distances_of_other_pairs_Å": {"Tl–B": 3.07}, "lowest_mixture_of_other_formulas": [{"formula": "H2", "share_of_atoms": 0.5}, {"formula": "Tl2B12H12", "space_group": "Fm-3", "share_of_atoms": 0.361, "formation_energy_eV_per_atom": -0.24, "structure_is_from": "the Materials Project"}, {"formula": "Tl", "share_of_atoms": 0.139}], "energy_above_that_mixture_meV_per_atom": 11}, "notes_on_the_results": {"notes": ["Through its 10 H, Tl shares faces with 2 B, edges with 4 Tl, and corners with 8 Tl and 4 B. Through its 4 H, B shares faces with 2 Tl, and corners with 4 Tl.", "No moments survive from a start with parallel spins.", "The band gap is indirect, from the zone-boundary point k = (0.5, 0.5, 0) to a point near k = (0, 0.26, 0.48). The least direct gap lies at the zone-boundary point k = (0.5, 0.5, 0). Here k is in the reciprocal axes of the conventional cell."]}, "run_times": {"relaxation_and_ground_state": ["The learned potential PET-MAD, first guess at the structure, which DFT may not use (6 atoms): 15 s on 4 vCPUs (AMD EPYC).", "Our DFT code, r²SCAN single point, 2 runs (6 atoms): 3 s (72 k-points) and 10 s (5×5×5 k-mesh, spin-polarised) on 4 vCPUs (Intel Xeon).", "Our DFT code, r²SCAN relaxation, 2 runs (6 atoms): 8 s (8×8×8 k-mesh, 2 steps) and 12 s (5×5×5 k-mesh, 9 steps) on 4 vCPUs (Intel Xeon).", "Our DFT code, r²SCAN single point with band energies, 3 runs (6 atoms, 5×5×5 k-mesh): from 8 s (bands at 38 k-points) to 12 s (bands at 154 k-points) on 4 vCPUs (Intel Xeon), summing to 28 s.", "Our DFT code, r²SCAN+SOC single point with band energies (6 atoms, 72 k-points, bands at 10 k-points): 6 s on 4 vCPUs (Intel Xeon).", "Our DFT code, r²SCAN+SOC single point with band energies (6 atoms, 72 k-points, with a search for the band edges over many further k-points): 9 s on 16 vCPUs (Intel Xeon).", "Together these used 7.9 vCPU-minutes."]}}